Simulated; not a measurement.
{"material": "amorphous SiO₂/largely crystalline HfO₂ with an oxide layer of 75% Mg and 25% Li", "family": "dipole layers between amorphous silica and largely crystalline hafnia", "design": {"dopant": "Mg", "codopant": "Li", "share": 25}, "added_cations_1e14_per_cm2": {"Li": 1.81, "Mg": 5.44}, "method": "Learned potentials made this structure. NEP89 quenched the two films, and PET-MAD relaxed them, and then, with every mass set to 25 u, melted the middle of the stack at 5000 K, held it at 3200 K for 4.5 ps, cooled it to 1400 K in 9 ps and then to 100 K, and relaxed it. r²SCAN at 500 eV (PAW, Γ point, dipole correction) then relaxed it for up to 12 steps, towards 0.12 eV/Å. Atoms tagged 0 stayed where the potentials put them, and those tagged 2 moved as one body. The undoped stacks' and crystalline oxides' values were calculated beforehand in the DFT code, with the same PAW files. A threshold shift is the vacuum step of a blank, which is the same stack with a layer of HfO₂, less this stack's.", "check_against_measurements": "This method missed its check: for six elements, differences between mean shifts were 0.32 V off, where 0.25 was allowed and predicting no change gives 0.44. That supports a large change's direction, and not its size. The other quantities are unchecked. No measured shift was compared for Li.", "limits": "There is no silicon channel, gate metal or fixed charge, and the layer was put at the interface by hand. The potentials have no explicit long-range electrostatics. PET-MAD's energies favour large dipoles more than r²SCAN's do, so it probably exaggerates differences between layers. The slab's free faces can set its gap. The melt's height is fixed by an assumed volume for each oxide, which the added thickness mostly repeats.", "note": "This is one small glass. Its step scatters from glass to glass by 0.6 to 1.2 V, depending on the layer, so only the mean of many is a prediction. A state's shares are as the DFT code divides it among the atoms, and another division would give other shares.", "zero_of_the_shifts": "The blank only adds HfO₂ to HfO₂, which should shift nothing, yet its vacuum step lies 0.26 ± 0.05 V from that of the stack with no layer, for an unknown cause. So the zero of these shifts is unsure by about that much, and those from the blank were mostly more negative than the measured ones.", "threshold_shift_of_all_cells_V": {"mean": -0.521, "standard_error": 0.086, "cells": 126, "mean_from_the_stack_with_no_layer": -0.262}, "r2SCAN": {"vacuum_step_hafnia_less_silica_eV": -0.906, "slab_gap_eV": 4.341, "highest_filled_state_shares": {"O": 0.95, "Si": 0.04, "Hf": 0.0, "Mg": 0.01, "Li": 0.0}, "lowest_empty_state_shares": {"O": 0.41, "Si": 0.0, "Hf": 0.58, "Mg": 0.01, "Li": 0.0}, "threshold_shift_V": -0.613, "largest_force_left_eV_per_angstrom": 0.093, "dopants": {"Li": {"effective_coordination_number": 3.71, "oxygen_bond_angstrom": 2.048, "share_of_its_oxygens_on_Si": 1.0, "share_of_its_oxygens_on_Hf": 0.12}, "Mg": {"effective_coordination_number": 3.82, "oxygen_bond_angstrom": 2.004, "share_of_its_oxygens_on_Si": 0.59, "share_of_its_oxygens_on_Hf": 0.53}}, "Si_O_Si_bridges": 41, "oxygens_on_one_Si": 15, "O_O_bonds": 0}, "structure_from_the_learned_potentials": {"cell_angstrom": [10.5, 10.5, 28.0], "elements": "O Si O Si O O O Si O O Si Si O O Si Si O Si O Si O O O O O O Si O O Si Si O Si O O O O O O O O O Si O Si Si Si Si O O O O O O O O Si Si O O O O Si Si O O Si O O O O Si O O Hf O Hf O O O O O O O Hf Hf O Hf O O O O O O O O O O O Hf O Hf O O O Hf Hf O Hf O Hf O O O O Hf O O O O O Hf Hf Hf O Hf O Hf O O O O O Hf Hf O Hf Hf Hf O Hf O Hf O O Mg Mg Mg Li O O O O O Mg Li Mg O Mg", "tags": "100110101110011100010110001110011100100000011001011110001000101100111110121121111111111222122111222222212111222122212121222111112221211222211122111111111111111", "positions_angstrom": [[6.294, 2.089, 11.916], [8.084, 5.656, 6.593], [2.458, 1.23, 7.79], [9.468, 0.68, 12.059], [4.05, 6.19, 9.941], [4.621, 7.228, 5.499], [2.439, 3.12, 9.806], [8.967, 0.831, 7.178], [3.996, 7.168, 12.406], [1.676, 8.724, 15.413], [3.149, 6.494, 11.274], [7.81, 8.662, 6.795], [7.625, 8.585, 8.428], [9.415, 4.232, 10.002], [2.671, 3.525, 11.382], [6.602, 9.139, 9.581], [8.011, 5.58, 8.222], [2.859, 3.557, 5.761], [8.404, 7.239, 6.267], [5.117, 4.382, 16.595], [5.014, 1.647, 7.236], [4.931, 7.908, 19.199], [9.206, 2.118, 11.258], [6.356, 9.006, 6.163], [0.539, 3.223, 7.958], [4.599, 8.04, 7.962], [5.826, 3.286, 10.875], [2.962, 2.496, 12.662], [6.574, 4.785, 10.881], [5.016, 5.669, 5.913], [3.93, 6.607, 8.388], [7.094, 10.248, 10.672], [1.238, 7.406, 9.211], [2.582, 5.118, 12.007], [9.648, 1.973, 6.229], [4.716, 5.544, 7.49], [1.459, 0.636, 10.458], [10.43, 6.488, 8.946], [6.643, 5.344, 5.829], [5.637, 10.237, 8.752], [2.336, 6.854, 8.146], [2.965, 3.714, 7.372], [6.07, 1.26, 8.383], [8.081, 0.424, 12.906], [6.846, 6.428, 11.124], [10.417, 3.417, 6.439], [4.815, 8.59, 6.433], [2.844, 7.49, 15.39], [9.85, 0.458, 8.472], [4.177, 8.366, 14.97], [5.528, 10.076, 12.78], [2.858, 7.276, 17.033], [1.804, 7.229, 10.729], [3.967, 4.629, 5.166], [7.546, 1.38, 7.736], [0.984, 8.976, 9.038], [6.631, 0.474, 12.095], [3.644, 0.997, 6.648], [3.87, 9.921, 6.218], [9.304, 4.615, 6.209], [4.335, 3.688, 11.1], [1.226, 3.705, 5.457], [9.094, 5.734, 9.436], [9.908, 3.608, 11.465], [8.76, 9.914, 6.39], [3.258, 1.998, 5.401], [0.326, 10.317, 9.706], [6.152, 7.765, 10.374], [6.196, 2.497, 9.46], [9.466, 4.5, 12.704], [5.891, 5.793, 16.359], [2.073, 2.758, 8.324], [8.73, 5.447, 17.829], [3.152, 9.093, 21.013], [6.459, 9.048, 18.804], [8.133, 8.07, 15.043], [1.399, 7.979, 21.298], [1.384, 7.832, 19.184], [0.198, 10.322, 18.113], [0.17, 0.844, 13.117], [5.307, 0.244, 18.567], [10.25, 7.648, 16.906], [8.407, 2.55, 19.176], [2.424, 6.198, 14.598], [3.372, 1.378, 18.581], [2.966, 2.691, 14.716], [3.048, 10.055, 17.534], [10.15, 0.066, 22.401], [8.399, 4.164, 22.827], [4.898, 4.163, 22.834], [10.339, 6.961, 13.603], [8.401, 1.358, 22.776], [1.402, 9.418, 22.825], [6.682, 8.46, 16.943], [8.49, 5.362, 15.232], [1.154, 5.367, 18.582], [10.149, 9.094, 21.012], [8.398, 9.416, 22.827], [4.899, 6.606, 22.777], [3.151, 5.313, 22.403], [10.147, 1.316, 20.816], [3.152, 0.063, 22.404], [1.396, 6.608, 22.77], [9.884, 2.348, 16.715], [1.396, 1.359, 22.773], [10.156, 8.313, 14.955], [10.04, 6.602, 18.743], [0.966, 3.418, 11.675], [6.65, 0.064, 22.403], [3.152, 3.844, 21.012], [8.398, 2.728, 21.301], [6.216, 3.238, 17.046], [6.646, 3.845, 21.014], [3.151, 1.317, 20.821], [4.9, 9.414, 22.83], [10.154, 1.621, 18.546], [6.644, 6.567, 20.821], [4.806, 2.615, 19.22], [6.647, 9.095, 21.011], [1.519, 2.24, 19.038], [10.149, 6.566, 20.817], [8.398, 7.979, 21.301], [6.648, 5.313, 22.405], [1.401, 8.936, 17.55], [3.512, 1.829, 16.581], [7.62, 9.977, 15.929], [5.912, 0.325, 15.467], [4.027, 10.355, 15.697], [1.402, 4.166, 22.827], [3.151, 6.567, 20.819], [4.903, 1.357, 22.779], [1.147, 3.344, 14.75], [8.401, 6.605, 22.771], [7.628, 6.59, 16.501], [2.957, 6.113, 18.68], [10.151, 3.842, 21.012], [4.9, 7.977, 21.302], [1.401, 2.728, 21.299], [10.15, 5.314, 22.4], [8.362, 7.959, 19.162], [6.6, 1.904, 18.499], [9.558, 10.26, 15.324], [4.899, 2.726, 21.304], [6.648, 1.319, 20.819], [4.006, 4.739, 17.754], [8.561, 6.064, 13.413], [9.274, 4.124, 16.464], [1.977, 0.821, 12.335], [8.431, 2.509, 9.472], [4.382, 4.062, 15.146], [6.805, 6.764, 12.703], [8.409, 6.561, 10.644], [7.754, 0.293, 17.766], [9.742, 10.024, 10.94], [10.466, 1.559, 14.976], [3.939, 5.57, 13.659], [5.369, 8.208, 13.156], [2.852, 0.642, 14.34], [0.908, 5.184, 13.537]]}, "structure_after_r2SCAN": {"cell_angstrom": [10.5, 10.5, 28.0], "elements": "O Si O Si O O O Si O O Si Si O O Si Si O Si O Si O O O O O O Si O O Si Si O Si O O O O O O O O O Si O Si Si Si Si O O O O O O O O Si Si O O O O Si Si O O Si O O O O Si O O Hf O Hf O O O O O O O Hf Hf O Hf O O O O O O O O O O O Hf O Hf O O O Hf Hf O Hf O Hf O O O O Hf O O O O O Hf Hf Hf O Hf O Hf O O O O O Hf Hf O Hf Hf Hf O Hf O Hf O O Mg Mg Mg Li O O O O O Mg Li Mg O Mg", "tags": "100110101110011100010110001110011100100000011001011110001000101100111110121121111111111222122111222222212111222122212121222111112221211222211122111111111111111", "positions_angstrom": [[6.262, 2.041, 11.909], [8.084, 5.656, 6.593], [2.458, 1.23, 7.79], [9.422, 0.631, 11.998], [4.031, 6.161, 9.937], [4.621, 7.228, 5.499], [2.515, 3.084, 9.789], [8.967, 0.831, 7.178], [3.941, 7.116, 12.415], [1.351, 8.618, 15.273], [3.111, 6.45, 11.267], [7.81, 8.662, 6.795], [7.625, 8.585, 8.428], [9.382, 4.216, 9.97], [2.64, 3.487, 11.372], [6.584, 9.122, 9.565], [8.011, 5.58, 8.222], [2.859, 3.557, 5.761], [8.404, 7.239, 6.267], [4.894, 4.346, 16.518], [5.014, 1.647, 7.236], [4.507, 7.722, 19.048], [9.162, 2.051, 11.166], [6.356, 9.006, 6.163], [0.539, 3.223, 7.958], [4.599, 8.04, 7.962], [5.797, 3.258, 10.893], [2.868, 2.457, 12.654], [6.557, 4.746, 10.831], [5.016, 5.669, 5.913], [3.93, 6.607, 8.388], [7.08, 10.207, 10.67], [1.238, 7.409, 9.207], [2.503, 5.078, 11.955], [9.648, 1.973, 6.229], [4.716, 5.544, 7.49], [1.428, 0.634, 10.448], [10.43, 6.488, 8.946], [6.643, 5.344, 5.829], [5.637, 10.237, 8.752], [2.336, 6.854, 8.146], [2.965, 3.714, 7.372], [6.07, 1.26, 8.383], [8.054, 0.401, 12.872], [6.783, 6.399, 11.066], [10.417, 3.417, 6.439], [4.815, 8.59, 6.433], [2.586, 7.469, 15.284], [9.85, 0.458, 8.472], [3.925, 8.37, 14.953], [5.52, 10.003, 12.772], [2.537, 7.229, 16.917], [1.792, 7.227, 10.723], [3.967, 4.629, 5.166], [7.546, 1.38, 7.736], [0.984, 8.976, 9.038], [6.599, 0.425, 12.086], [3.644, 0.997, 6.648], [3.87, 9.921, 6.218], [9.304, 4.615, 6.209], [4.324, 3.677, 11.189], [1.226, 3.705, 5.457], [9.088, 5.734, 9.438], [9.871, 3.528, 11.4], [8.76, 9.914, 6.39], [3.258, 1.998, 5.401], [0.308, 10.306, 9.693], [6.114, 7.73, 10.305], [6.17, 2.486, 9.465], [9.403, 4.355, 12.673], [5.701, 5.733, 16.276], [2.073, 2.758, 8.324], [8.46, 5.283, 17.72], [2.738, 8.913, 20.881], [6.06, 8.871, 18.663], [7.843, 8.046, 14.932], [0.986, 7.799, 21.167], [1.019, 7.729, 19.055], [-0.196, 10.156, 18.045], [0.108, 0.796, 13.069], [4.929, 0.067, 18.304], [9.879, 7.51, 16.763], [7.992, 2.422, 19.066], [2.248, 6.151, 14.489], [2.922, 1.262, 18.489], [2.772, 2.619, 14.695], [2.608, 10.004, 17.427], [9.737, -0.114, 22.27], [7.985, 3.984, 22.696], [4.484, 3.983, 22.703], [10.126, 6.862, 13.478], [7.988, 1.178, 22.645], [0.989, 9.238, 22.694], [6.356, 8.391, 16.796], [8.267, 5.328, 15.136], [0.89, 5.273, 18.421], [9.736, 8.914, 20.88], [7.985, 9.236, 22.696], [4.486, 6.426, 22.646], [2.738, 5.133, 22.272], [9.733, 1.136, 20.685], [2.738, -0.117, 22.272], [0.983, 6.428, 22.639], [9.519, 2.208, 16.598], [0.982, 1.179, 22.642], [9.86, 8.212, 14.804], [9.763, 6.427, 18.617], [0.927, 3.363, 11.561], [6.237, -0.116, 22.272], [2.739, 3.664, 20.881], [7.985, 2.548, 21.17], [5.938, 3.164, 16.968], [6.232, 3.665, 20.882], [2.738, 1.137, 20.69], [4.487, 9.234, 22.699], [9.699, 1.441, 18.429], [6.231, 6.387, 20.69], [4.42, 2.431, 19.101], [6.234, 8.915, 20.88], [1.076, 2.094, 18.923], [9.736, 6.386, 20.686], [7.985, 7.799, 21.17], [6.235, 5.133, 22.274], [1.014, 8.824, 17.407], [3.256, 1.78, 16.542], [7.408, 9.923, 15.887], [5.752, 0.357, 15.449], [3.876, 10.328, 15.742], [0.989, 3.986, 22.696], [2.738, 6.387, 20.688], [4.49, 1.177, 22.648], [0.949, 3.244, 14.723], [7.988, 6.425, 22.64], [7.433, 6.556, 16.428], [2.693, 6.075, 18.548], [9.737, 3.662, 20.88], [4.486, 7.797, 21.171], [0.988, 2.548, 21.168], [9.737, 5.134, 22.269], [7.938, 7.765, 18.999], [6.211, 1.76, 18.362], [9.348, 10.175, 15.26], [4.485, 2.546, 21.172], [6.235, 1.139, 20.688], [3.783, 4.714, 17.669], [8.402, 5.891, 13.295], [8.971, 4.005, 16.333], [1.934, 0.753, 12.332], [8.327, 2.549, 9.444], [4.175, 4.02, 15.07], [6.693, 6.694, 12.644], [8.374, 6.533, 10.648], [7.496, 0.164, 17.757], [9.716, 9.964, 10.9], [10.236, 1.477, 14.895], [3.832, 5.483, 13.666], [5.306, 8.145, 13.203], [2.772, 0.56, 14.303], [0.764, 5.131, 13.487]]}, "run_times": ["melt and quench of 2 cells with the learned potential PET-MAD, 64 runs (159 atoms): 2,486 to 4,878 s each on 4 vCPUs (AMD EPYC, Intel Xeon).", "r²SCAN relaxation, 127 runs (159 atoms): 87 to 1,360 s each on 16 vCPUs (AMD EPYC, Intel Xeon).", "HSE06 single point, 4 runs (159 atoms): 569 to 758 s each on 16 vCPUs (Intel Xeon)."]}